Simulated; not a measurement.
{"defect": "F in place of O", "place": "7.4 Å from the electrode's outer plane at interface 1, in the monoclinic HfO₂", "stack": "monoclinic HfO₂(010) between TiN(001) electrodes with 3.7 more O per nm²", "series": ["F in place of O, in a stack of monoclinic HfO₂(010) between TiN(001) electrodes with 3.7 more O per nm², by its depth"], "model": "The clean cell has 296 atoms and an area of 107 Å², with sides of 10.6 and 10.7 Å. It repeats the electrode and the oxide with no vacuum, so it's a shorted capacitor with two interfaces, whose outer planes of metal are 21.8 Å apart. The electrode is 5 atomic planes of rock-salt TiN(001). It's strained by +2.5% and −3.0% in the plane, to fit the oxide, which has r²SCAN's lattice. The oxide has 4 O atoms beyond its formula for each interface. From interface 1 to 2, its planes of 8 cations have 12, 16, 16, 16, 16, 16, 16 and 12 O atoms before, between and after them. The learned potential PET-MAD annealed its faces from 2200 K, with springs that kept the electrode whole and the layers from mixing. r²SCAN took the lowest of 3 such stacks, tried 14 local disturbances on it (none of the last round lowered it by over 0.06 eV), and relaxed its atoms and period. It is one model, and a real interface has many structures. ", "method": "Plane-wave PAW DFT, with waves that fade out about a cutoff of 510 eV and end at 561, a shifted 2×2×1 k-mesh and 0.2 eV of Gaussian smearing, extrapolated to none. The meta-GGA r²SCAN and the screened hybrid HSE06 each relaxed all the atoms, and the meta-GGA LAK is a single point on r²SCAN's structures. Each functional's last run had a search for lower electronic states, and a free spin unless a note says otherwise. A hybrid gives the oxide the widest gap of these, and is the least suited to the metal. The learned potential PET-MAD relaxed 13 starts at this site. r²SCAN relaxed 2 of the resulting forms, and then the lowest with its ions moved as for a higher and a lower charge. HSE06 began from r²SCAN's lowest, from any near rival of another charge, and with those moves if a level lay near the Fermi level. Before r²SCAN's lowest form was chosen, another learned potential relaxed 64 distortions of the best so far, which gave no new form to try. The lattice is the clean stack's. Every formation energy includes r²SCAN's step to a 4×4×1 mesh, which is −0.02 eV. The oxide's band edges are its bulk's in the same functional, lined up by the potential at its inner atoms. The cell is neutral, so any charge on the defect comes from the electrodes, whose Fermi level sets it. Every value is for this cell's 9.4 × 10¹³ defects per cm², with no correction to a lone defect. Inside the oxide that density favours smaller charges, lowers a positive defect's levels and raises a negative one's. No value has vibrations or temperature.", "known_errors": "Against 10 measured barriers for electrons, in stacks with stoichiometric interfaces, HSE06 was 1.34 eV off on average (42% of their size), mostly too low. That failed our check, as it did no better between like cases than predicting no change. Against 8 measured barriers for electrons, in stacks with oxidised interfaces, HSE06 was 0.80 eV off on average (25% of their size), mostly too low. That failed our check, as it did no better between like cases than predicting no change. A defect's shift of the barrier had the measured sign in 9 of 9 cases in HSE06, as a median over sites, though 7 of those medians were under 0.1 eV. No formation energy or size of a shift was checked. Where this model's barriers differ from a real gate's, a defect inside the oxide can take another charge there, and its energy differs by about its charge times that. In r²SCAN, doubling the cell's area (at one k-point) lowered the formation energies of charged defects inside the oxide by 0.07 to 0.21 eV in HfO₂ (four cases, averaging 3.5% of their mean size) and by 0.4 to 0.5 eV in SiO₂ (three, 23%). It moved two in amorphous Al₂O₃ by −0.1 and +0.7 eV, the second of which had rebuilt the small cell's glass, and two at an interface by up to 0.06 eV. A harder search, from other random starts, agreed within 0.02 eV in 22 of 23 sampled cases, and lowered one O vacancy in a glass by 1.4 eV (23%). Both used only PET-MAD. Further starts from another learned potential lowered 5 of 50 cases by over 0.1 eV, by a median of 0.4 eV (19%) and up to 4.8, and the method says whether this case had those. No search annealed, so a lower form can still be missed, above all in a glass.", "notes": ["In HSE06 and r²SCAN the bonding also changed over 5 Å from the defect (5 bonds), which is particular to this model, and the bands' shifts include that dipole."], "conventions": "A formation energy exchanges atoms with F₂ molecules and O₂ molecules. Edges and peaks count from the Fermi level, and the near atoms' places from the defect, with z rising through the oxide from interface 1 to 2. The barrier runs from the Fermi level to the oxide's conduction edge, and HSE06's is for its own relaxed stack. The bands' shift fades towards a far electrode because the two are shorted. A peak is one in the density of Kohn–Sham states on the oxide's atoms near the defect, between −5 and +2.8 eV, and isn't a charge transition level. An orbital of both spins that lay wholly on those atoms would count as two states. The defect's charge state counts from the clean site, and is inferred from the count of electrons, the spin and the electrode's gain of Bader electrons, where those agree. Other charge states are given if they were found within 0.7 eV in r²SCAN, or 0.35 in HSE06. The electrode's gain is a tenth to four fifths of the charge, since the oxide's polarisation offsets part of it, and its outer layer can take part.", "the_site_in_the_clean_stack_in_r²SCAN": [{"atom": "O173", "bonds_angstrom": ["Hf 2.02", "Hf 2.05", "Hf 2.15"], "bader_charge": -1.34}], "formation_energy_eV": {"HSE06": 0.03, "LAK": -0.16, "r²SCAN": -0.16}, "inferred_charge_state": {"HSE06": "+1", "LAK": "+1", "r²SCAN": "+1"}, "electron_barrier_of_the_clean_interface_eV": {"HSE06": 1.87, "LAK": 1.81, "r²SCAN": 1.71}, "agreement_of_the_functionals": {"formation_energy": "within 0.05 eV of zero in some, with a spread of 0.19 eV"}, "relaxed_structure": {"HSE06": {"bonds_angstrom": {"F297": {"Hf181": 2.13, "Hf157": 2.19, "Hf177": 2.27}}, "new_bonds_between_host_atoms_angstrom": {"N21–Hf278": 2.67, "N116–Hf130": 2.3, "O126–Hf130": 2.6, "Hf129–O292": 2.8}, "broken_bonds_angstrom": {"Hf130–O149": 3.29, "O258–Hf278": 3.02}, "largest_move_of_a_host_atom_angstrom": {"within 5 Å": 0.41, "beyond": 0.56}, "near_atoms_angstrom": {"F297": [0.0, 0.0, 0.0], "Hf181": [-0.02, -1.78, 1.17], "Hf157": [-1.01, 1.19, -1.53], "Hf177": [1.81, 1.17, 0.73], "O167": [0.52, 2.4, -0.4], "O185": [1.66, -0.6, 1.78], "O161": [-2.6, 0.02, -0.72], "O149": [-0.94, -0.58, -2.53], "O162": [2.65, 0.11, -0.8], "O197": [-0.96, -0.61, 2.54], "O166": [1.36, -2.49, -0.39], "O169": [-1.28, -2.57, -0.38], "O193": [0.36, 1.98, 2.22], "O171": [-2.15, 2.53, -0.32], "O145": [0.24, 2.07, -2.89], "Hf154": [2.61, -1.59, -1.94], "Hf183": [-0.86, 3.39, 1.12]}}, "r²SCAN": {"bonds_angstrom": {"F297": {"Hf181": 2.14, "Hf157": 2.17, "Hf177": 2.27}}, "new_bonds_between_host_atoms_angstrom": {"N116–Hf130": 2.45, "Hf129–O292": 2.77}, "broken_bonds_angstrom": {"Hf130–O149": 3.26, "O258–Hf278": 3.06}, "largest_move_of_a_host_atom_angstrom": {"within 5 Å": 0.44, "beyond": 0.38}}}, "electrons": {"HSE06": {"oxide_edges_nearest_the_defect_in_the_clean_stack_eV": {"valence": -3.81, "conduction": 1.87}, "those_edges_as_the_layer_of_defects_shifts_them_eV": {"valence": -3.88, "conduction": 1.8}, "peaks_that_it_adds_in_that_gap": "none found", "bader_electrons_gained_by_the_electrode": 0.61, "bader_charges": {"F297": -0.82, "Hf181": 2.77, "Hf157": 2.76, "Hf177": 2.78}, "their_changes_from_the_clean_stack": {"Hf181": 0.0, "Hf157": 0.0, "Hf177": 0.0}, "spin_on_the_near_atoms_muB": 0.0, "shift_of_the_oxide's_bands_eV_by_distance_from_that_interface": {"4 Å": 0.0, "8 Å": -0.08, "12 Å": -0.07, "15 Å": -0.01, "18 Å": 0.04}}, "LAK": {"oxide_edges_nearest_the_defect_in_the_clean_stack_eV": {"valence": -2.99, "conduction": 1.81}, "those_edges_as_the_layer_of_defects_shifts_them_eV": {"valence": -3.11, "conduction": 1.7}, "peaks_that_it_adds_in_that_gap": "none found", "bader_electrons_gained_by_the_electrode": 0.6, "bader_charges": {"F297": -0.82, "Hf181": 2.78, "Hf157": 2.77, "Hf177": 2.78}, "their_changes_from_the_clean_stack": {"Hf181": 0.0, "Hf157": 0.01, "Hf177": 0.0}, "spin_on_the_near_atoms_muB": 0.0, "shift_of_the_oxide's_bands_eV_by_distance_from_that_interface": {"4 Å": -0.04, "8 Å": -0.12, "12 Å": -0.1, "15 Å": -0.03, "18 Å": 0.02}}, "r²SCAN": {"oxide_edges_nearest_the_defect_in_the_clean_stack_eV": {"valence": -2.87, "conduction": 1.71}, "those_edges_as_the_layer_of_defects_shifts_them_eV": {"valence": -2.99, "conduction": 1.6}, "peaks_that_it_adds_in_that_gap": "none found", "bader_electrons_gained_by_the_electrode": 0.59, "bader_charges": {"F297": -0.81, "Hf181": 2.73, "Hf157": 2.72, "Hf177": 2.73}, "their_changes_from_the_clean_stack": {"Hf181": 0.0, "Hf157": 0.01, "Hf177": 0.0}, "spin_on_the_near_atoms_muB": 0.0, "shift_of_the_oxide's_bands_eV_by_distance_from_that_interface": {"4 Å": -0.04, "8 Å": -0.11, "12 Å": -0.09, "15 Å": -0.03, "18 Å": 0.02}}}, "run_times": ["search of the defect's forms with the learned potential PET-MAD (296 atoms): 276 s on 16 vCPUs (AMD EPYC).", "relaxation with r²SCAN, 2 runs (296 atoms): 136 to 1,120 s each on 16 vCPUs (AMD EPYC, AMD EPYC 9755).", "single point with r²SCAN, 2 runs (296 atoms): 256 to 672 s each on 32 vCPUs (AMD EPYC).", "relaxation with r²SCAN, 4 runs (296 atoms): 409 to 2,145 s each on 32 vCPUs (AMD EPYC, AMD EPYC 9755).", "relaxations with a learned potential, and not DFT (296 atoms): 13 s on one shared H100.", "single point with r²SCAN, 2 runs (296 atoms): 20 to 54 s each on one H100.", "single point with HSE06, 2 runs (296 atoms): 221 to 255 s each on one H100.", "relaxation with HSE06, 3 runs (296 atoms): 43 to 81 s each on one H100.", "single point with HSE06 (296 atoms): 195 s on one H200.", "run in the DFT code that needed a larger machine (296 atoms): 8,583 s on 60 vCPUs (Intel Xeon).", "single point with LAK (296 atoms): 731 s on 32 vCPUs (AMD EPYC).", "single point with LAK (296 atoms): 57 s on one H100."]}